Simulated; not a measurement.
{"formula": "Bi5Al3Cl12", "space_group": "R-3c", "property": "electronic permittivity and Born charges", "method": {"name": "HSE06 perturbation theory, with the ions held, on the structure from r²SCAN+rVV10", "program": "dft", "known_error": "In our tests of HSE06 on 19 crystals without moments, the electronic permittivity was typically 2% from the measured one, and at worst 35% too low."}, "notes": ["The indices and the reflectance, at normal incidence, hold well below the gap and above the vibrations, and the polarisability is by Clausius and Mossotti's relation. A single permittivity is a mean over directions, and the single index and the reflectance follow from the mean electronic permittivity. The principal indices are listed lowest first, and the birefringence is their spread.", "Tensors have x along a and y in the plane of a and b, and a Born tensor is that of the atom at its site's listed position, with a row for each direction of the field. An element's sites are numbered in the structure's order.", "The structure's stability wasn't tested in HSE06.", "The values leave out spin–orbit coupling.", "The remaining notes are on the crystal's structure and ground state.", "Without spin–orbit coupling, the gap in r²SCAN+rVV10 of a compound of Pb, Bi or Po can be far wider than the real one, as it is in PbTe and Bi₂Te₃.", "With spin–orbit coupling a gap in r²SCAN+rVV10 is usually too narrow, so it needn't be nearer the real one than the gap without."], "caution": "The crystal's structure or ground state is in some doubt; see the notes after the results.", "structure": {"cell": {"a": 11.74, "c": 29.871}, "sites": [["Bi", "12c", 0, 0, 0.1711], ["Bi", "18e", 0.1606, 0, 0.25], ["Al", "18e", 0.5258, 0, 0.25], ["Cl", "36f", 0.0037, 0.4235, 0.1912], ["Cl", "36f", 0.0527, 0.216, 0.4103]], "relaxed_in": "r²SCAN+rVV10", "starting_structure": "a measured one from the Crystallography Open Database"}, "values": {"electronic_permittivity": 3.97, "refractive_index": 1.99, "principal_refractive_indices": [1.955, 1.955, 2.067], "birefringence": 0.112, "reflectance_below_the_gap": 0.11, "electronic_polarisability_Å3_per_formula_unit": 70.6, "electronic_permittivity_tensor": [[3.82, 0, 0], [0, 3.82, 0], [0, 0, 4.27]], "born_charges_e": [{"site": "Bi1", "mean": 1.97, "tensor": [[1.16, 0.04, 0], [-0.04, 1.16, 0], [0, 0, 3.6]]}, {"site": "Bi2", "mean": 0.99, "tensor": [[2.23, 0, 0], [0, 1.01, -0.05], [0, -0.13, -0.25]]}, {"site": "Al", "mean": 2.69, "tensor": [[3.18, 0, 0], [0, 2.16, -0.54], [0, -0.9, 2.74]]}, {"site": "Cl1", "mean": -1.21, "tensor": [[-0.98, 0.31, -0.12], [0.38, -1.22, -0.41], [-0.27, -0.35, -1.43]]}, {"site": "Cl2", "mean": -1.29, "tensor": [[-1.48, -0.17, 0.22], [-0.56, -1.39, -0.34], [0.48, -0.58, -1.02]]}]}, "ground_state": {"method": "r²SCAN+rVV10", "program": "dft", "energy_above_hull_meV_per_atom": 16, "magnetic_order": "none"}, "notes_on_the_results": {"notes": ["The remaining notes are on the crystal's structure and ground state.", "The ground state's band edges weren't searched for again with spin–orbit coupling, so its gap with that may be too wide."]}, "run_times": {"this_property": ["HSE06 single point (40 atoms, 9 k-points): 86 s on 16 vCPUs (Intel Xeon).", "HSE06 DFPT permittivity and Born charges with their ground state (40 atoms, 9 k-points, further k-points of its own for the field's response): 3.9 min on 32 vCPUs (Intel Xeon).", "Together these used 2.5 vCPU-hours."]}}